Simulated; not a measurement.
{"material": "amorphous C₈₀H₂₀ at 2.340 g/cm³", "nominal_atomic_percent": {"C": 80.0, "H": 20.0}, "how_its_cells_were_made": "Learned potentials (NEPs) cooled 6 melts of about 116 atoms (starting temperature 4000 K) at 35 to 560 K/ps, at the stated density. Of several coolings of each, the amorphous one of lowest energy was annealed by the learned potential PET-MAD. The amorphous ones were 5 from NEP89. VASP, in r²SCAN+rVV10 without spin, then relaxed each glass's atoms at 0 K. Springs hindered gas molecules from forming while it was hot. The density is an input. So fast a quench leaves far more dangling bonds than a real film has, and the composition may really crystallise or unmix.", "remarks": ["Some of these results are doubtful; see the notes after them."], "cell": "Number 5 of 5. One cell's values scatter about the glass's.", "atoms_in_the_cell": {"C": 91, "H": 22}, "structure": {"method": "A learned potential's quench, last relaxed in r²SCAN+rVV10 by our DFT code.", "cubic_cell_side_angstrom": 9.25, "positions_angstrom": {"C": [[2.02, 7.57, 7.88], [0.17, 1.56, 0.34], [5.05, 3.91, 4.72], [3.61, 3.84, 0.76], [9.12, 6.69, 7.25], [8.75, 4.3, 7.23], [8.74, 2.44, 1.41], [6.33, 6.82, 8.51], [8.27, 4.23, 4.25], [6.54, 8.48, 3.34], [8.67, 8.05, 7.26], [7.48, 6.91, 0.24], [2.62, 7.89, 2.08], [6.99, 4.04, 0.8], [0.93, 6.19, 4.45], [8.93, 6.42, 3.89], [7.32, 1.33, 8.29], [3.62, 3.53, 5.3], [0.15, 9.12, 7.88], [5.51, 5.15, 4.92], [3.77, 2.98, 6.69], [8.46, 1.92, 4.2], [2.69, 6.56, 1.85], [7.39, 0.38, 6.01], [1.67, 7.35, 4.7], [1.09, 8.64, 4.7], [6.05, 7.48, 4.07], [4.39, 4.85, 1.19], [1.5, 8.86, 8.15], [5.42, 0.23, 1.64], [0.35, 3.94, 4.59], [3.33, 7.33, 8.12], [3.82, 8.27, 5.01], [4.14, 8.25, 8.75], [4.45, 3.7, 7.59], [5.65, 4.52, 0.32], [0.79, 4.08, 7.69], [7.39, 3.02, 4.42], [8.32, 5.57, 6.95], [7.65, 8.03, 2.55], [5.94, 8.4, 0.98], [8.23, 4.68, 0.83], [9.01, 8.75, 4.41], [7.44, 8.34, 6.74], [9.13, 1.88, 2.78], [3.36, 0.24, 4.66], [0.47, 2.52, 4.94], [1.51, 5.81, 1.48], [4.01, 5.92, 2.13], [7.88, 5.53, 3.97], [2.72, 4.77, 5.25], [8.16, 0.61, 4.89], [1.63, 5.15, 7.83], [7.26, 2.63, 1.19], [8.52, 6.02, 0.57], [1.54, 1.36, 0.51], [2.05, 2.06, 1.68], [0.03, 3.88, 1.32], [6.42, 5.97, 3.98], [6.42, 7.43, 7.11], [4.81, 5.82, 6.1], [2.26, 0.49, 8.96], [1.22, 1.82, 2.87], [5.23, 8.02, 5.16], [1.32, 4.39, 1.56], [6.62, 1.9, 0.06], [4.52, 0.99, 0.81], [5.03, 4.99, 7.34], [5.31, 1.59, 3.78], [5.72, 5.46, 8.42], [1.7, 1.88, 4.31], [3.6, 0.2, 0.01], [2.38, 3.41, 1.4], [5.4, 7.14, 6.28], [6.06, 0.59, 2.96], [0.45, 6.55, 0.99], [3.1, 2.55, 4.29], [5.17, 2.04, 0.14], [7.19, 7.76, 1.27], [1.96, 0.55, 5.01], [3.4, 5.92, 5.56], [8.58, 7.73, 3.53], [8.72, 0.97, 8.52], [6.61, 1.25, 6.95], [1.18, 6.45, 7.61], [5.41, 7.86, 9.11], [4.04, 1.39, 4.22], [4.63, 3.31, 9.03], [2.95, 7.19, 5.19], [5.89, 2.99, 3.86], [1.38, 4.89, 4.75]], "H": [[5.66, 9.0, 5.37], [5.87, 3.49, 2.88], [0.57, 7.62, 0.86], [3.69, 6.34, 8.04], [0.43, 2.34, 6.01], [6.08, 5.68, 2.97], [6.38, 2.27, 6.62], [7.23, 2.98, 5.49], [7.35, 5.68, 6.52], [3.49, 8.42, 2.43], [1.71, 8.47, 2.03], [3.17, 3.11, 3.35], [3.96, 5.48, 3.13], [2.62, 4.97, 8.19], [1.15, 3.08, 7.92], [4.75, 6.71, 2.16], [6.75, 2.38, 2.09], [1.91, 0.77, 6.09], [3.33, 2.02, 6.95], [8.07, 3.47, 7.1], [7.02, 1.06, 2.74], [5.63, 0.79, 7.11]]}}, "density": {"method": "It's an input.", "g_per_cm3": 2.34}, "pressure": {"method": "The static pressure at that density, in r²SCAN+rVV10 by our DFT code.", "known_error": "It was within 1.5 GPa of VASP's in 19 films. It depends on the quench, and isn't a prediction of a deposited film's stress.", "caution": "Some of these results are doubtful; see the notes after them.", "gpa": 11.4, "notes_on_the_results": {"caution": ["At this density the quenched network is strongly compressed, so the values below aren't those of a film that is free of stress."]}}, "thermal_conductivity": {"method": "Calculated by the harmonic theory of Allen and Feldman, in r²SCAN+rVV10 without spin, by our plane-wave PAW DFT code. That relaxed the cell's atoms again at its volume, to 0.003 eV/Å, and found its force constants by perturbation theory, at 500 eV and the k-point (¼, ¼, ¼). They were interpolated to 4×4×4 wavevectors. The long-ranged forces of the Born charges are left out in this cell, where the filled and empty levels at that k-point, which may be a defect's, lie within 0.5 eV, and the levels there are smeared by 0.05 eV. A mode's diffusivity sums its couplings to the others by the heat flux, and we gave that sum's delta function a Gaussian's standard deviation of 2.8 meV, which is four spacings of the lower half of the modes. The modes have Bose–Einstein statistics, and the structure is frozen at every temperature. Anharmonicity, the long free paths of sound waves, any electrons' heat and a film's interfaces are left out.", "known_error": "It failed its check, and can read far too low. For 17 films of silicon nitride, silicon and carbon at room temperature, it gave a median 0.7 of the measured value, and 0.4 to 1.0 for eight in ten. It told them apart no better than one constant does. Hydrogenated silicon came out at a third of the measured value, and a bulk diamond-like carbon at under a tenth. Three carbon films read 0.8 to 1.5 at room temperature, and 0.4 to 0.9 at 100 K.", "cautions": ["Some of these results are doubtful; see the notes after them."], "at_300_k_w_per_m_k": 1.6, "along_x_y_and_z_at_300_k_w_per_m_k": [2.13, 1.73, 0.937], "by_temperature_w_per_m_k": {"100 K": 0.415, "150 K": 0.744, "200 K": 1.07, "250 K": 1.35, "300 K": 1.6, "400 K": 1.97, "500 K": 2.23, "600 K": 2.4}, "notes_on_the_results": {"cautions": ["In this cell, halving or doubling the Gaussian changes the value at 100 K by 19%."]}}, "notes_on_the_results": {"remarks": ["1 of the 6 melts ended with crystallites or stacked layers, and is left out."]}, "run_times": ["r²SCAN+rVV10 relaxation, perturbation theory and Allen–Feldman sums in our DFT code (113 atoms): 355 s on 16 vCPUs (AMD EPYC)."]}